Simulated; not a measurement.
{"title": "H• breaking the Ge–Si back bond of (*Si)₂(*SiH)GeH, from the Ge side, on Si(100)-(2×1), with one H on each dimer atom", "sort": "a radical's attack on a back bond", "process": "chemical etching, by neutral molecules or atoms in a vacuum, with no ions, light or solvent", "equation": "(*Si)₂(*SiH)GeH + H(g) → (*Si)(*SiH)GeH₂ + *Si•", "notation": "A star marks an atom that is bound to the rest of the solid, a dot a dangling bond, and (g) one molecule or atom in the gas.", "surface": "Si(100)-(2×1), with one H on each dimer atom. Ge took the place of the reacting Si atom.", "molecules": ["H, hydrogen atom"], "series": [{"series": "A radical breaks one of a surface atom's bonds (the etchant: H; the surface: Si(100)-(2×1), with one H on each dimer atom; the site: 1; the atom's end groups: H; the atom's bonds to the solid: 3; the atom that the radical attacks: the reacting one; the reacting element: Ge; the kind of bond: one to the solid)", "what_changes": "the bond", "here": "to *Si (a back bond)"}, {"series": "A radical breaks one of a surface atom's bonds (the etchant: H; the surface: Si(100)-(2×1), with one H on each dimer atom; the site: 1; the bond: to *Si (a back bond); the atom's end groups: H; the atom's bonds to the solid: 3; the atom that the radical attacks: the reacting one)", "what_changes": "the reacting element", "here": "Ge"}], "method": {"slab": "The slab was cut from the bulk crystal, with 7 atomic layers and an H-capped back. The lowest 2 layers and their H are held. For this record DFT relaxed all but the 32 held atoms of the slab's 80 (GeSi₅₅H₂₄), in a periodic cell of 10.87 by 10.87 Å at 90° (1.18 nm²) that is 25 Å high.", "dft": "Plane-wave PAW DFT, with a cutoff of 510 eV (around which the plane waves fade out), a 2×2 mesh of k-points shifted from Γ by 0.5 and 0.5 of a step, Gaussian smearing of 0.01 eV and a dipole correction. Each gas is one molecule in a box, at the same cutoff. Structures were converged on r²SCAN+rVV10's own forces, to 0.03 eV/Å unless a doubt says otherwise, by our optimiser, in which a learned potential only chooses the next point. Each energy is then a single point with a search for lower electronic states, magnetic ones included. The values in HSE06-D3(BJ), rev-vdW-DF2 and RPBE are such single points on r²SCAN+rVV10's structures, and not those methods' own minima or saddles. RPBE has no dispersion term, so can put a state that dispersion binds, as it does a large adsorbed molecule, far too high.", "search": "Paths were searched with the potential PET-MAD (PET-MAD-S 1.6, learned from r²SCAN without spin), with D3(BJ) added. From 2 choices of reacting atoms it relaxed 80 poses with the bonds half made, tried to climb from 7 of them to saddles, and drove the bonds from 26 other starts, and found 0 paths. The lowest paths, if any, were then tried in DFT. A lower path, or another reaction altogether, may exist. Any barrier between the gas and the path's start wasn't searched for in DFT. Beside those counts, a second search from 25 new starts, with another learned potential, offered DFT no further path. Paths that begin after some other reaction were refused. That was so for 5 of the first search's tries, so another reaction may come first. The lowest product was also sought by a second search, from new starts. Products with no other broken bond were also sought from every side of the bond. The searches for paths gave DFT none of this step. In a further try DFT led the etchant to the bond along 5 open lines, which PET-MAD had helped to choose. On a line, one of the etchant's atoms was held near points 0.2 Å apart while the rest relaxed roughly, and was then let go. Saddles were sought freely from the humps of any line that ended as asked. Of 5 starts, 2 gave the step's new bonds with no other change, and 3 took the etchant to another atom or bond. The path that is given came from that try.", "clusters": "A value “on a cluster” is the slab's in HSE06-D3(BJ), plus the named method's less HSE06-D3(BJ)'s on H17GeSi8, which is cut from each structure around the reacting atoms, with H on its 12 cut bonds. A gas is its own cluster. Those runs are the DFT code's, all-electron and scalar-relativistic, with the functionals in x2c-TZVPPall with added diffuse functions, and with no counterpoise correction. CCSD(T) is on restricted Hartree–Fock orbitals, with a frozen core and frozen natural orbitals, in x2c-TZVPPall, and MP2 adds the step to x2c-QZVPPall with diffuse functions, without extrapolating. Whatever the cluster leaves out, such as most of a molecule's binding by dispersion, stays the hybrid's. As a test of the cut, the change from r²SCAN+rVV10 to HSE06-D3(BJ) in the reaction energy differs by 0.03 eV between cluster and slab, or 4% of that value.", "zero_point_terms": "They are harmonic, from the vibrations of 11 atoms at and around the reacting bonds, with all the others held.", "warnings": "The optimiser's points go through the program's interface for dynamics, which can warn of a trajectory's energy whenever the search jumps to an unrelated structure. A real change of electronic state at a given structure shows against its single point, and is then listed as a doubt."}, "known_errors": ["For five abstractions of H from silanes and germane by H or Br atoms in the gas, whose measured activation energies are 0.03 to 0.22 eV, r²SCAN+rVV10 and HSE06-D3(BJ) gave no barrier, and CCSD(T) on r²SCAN+rVV10's paths was 67% too low, so all missed our mark. The highest step of one atom's removal didn't predict the measured activation energies of eight whole etches of Si and SiO₂, and missed our mark. Three of those, all by halogens or their atoms, had a stage for which no path to a stable product was found, and the other five were off by 0.8 eV on average (about 80%).", "In a random 44 steps with a whole barrier, a harder search from another seed moved that by a mean 0.04 eV (3%), and lowered no highest saddle by over 0.05 eV, but in two it found only a barrier 0.3 or 0.5 eV (5 or 48%) higher. Of eight with a partial or stray path, it lowered one by 1.05 eV (75% of those barriers' mean). Of 11 with no barrier, it gave a saddle in one. ", "Energies are electronic ones, extrapolated to no smearing, with no zero-point, thermal or entropy terms and no spin–orbit coupling. They hold for this slab and coverage, and the slab's size wasn't varied for this case."], "doubts": ["Semilocal DFT spreads an unpaired electron too widely, which usually lowers a radical's barriers, and can remove them.", "This is the flat monohydride, whereas a wafer that was last cleaned in HF is rougher and richer in H."], "reacting_bonds": {"mechanism_searched": "The radical binds to the reacting Ge atom, and the bond parts. An attack on the bond's other atom is another step.", "site_and_mechanism": "directly", "bonds_to_form": ["Ge49–H81"], "bonds_to_break": ["Ge49–Si41"]}, "outcome": "No barrier was found along this path. DFT followed it to the reacted state. It starts 0.07 eV below the reactants apart, with the gas's nearest atom 2.5 Å from one of the surface's. The etchant was led in along one line, and was let go 2.0 Å from the atom at which it was aimed. From any point to a later one the energy rose by no more than 0.01 eV. A free etchant may well be drawn to another atom first.", "values": [{"quantity": "barrier from the path's start to its end", "definition": "No saddle was found, in r²SCAN+rVV10. The other methods didn't test that.", "eV": {"r²SCAN+rVV10": 0.0}}, {"quantity": "reaction energy", "definition": "The energy of the path's end less that of the reactants apart. It's negative where the step releases energy. The product is the minimum in which this path ends, and may not be the lowest.", "eV": {"r²SCAN+rVV10": -0.84, "CCSD(T) on a cluster": -0.74, "HSE06-D3(BJ)": -0.78, "rev-vdW-DF2": -0.93, "RPBE": -0.72, "ωB97M-V on a cluster": -0.79}, "agreement": "The slab's 3 methods with dispersion agree on the sign, and span 0.15 eV, or 18% of r²SCAN+rVV10's value. RPBE, without dispersion, has the same sign as r²SCAN+rVV10.", "zero_point_term_to_add_eV": {"r²SCAN+rVV10": 0.18}}], "notes": ["A separate search over sites and conformers found no product of this equation alone that lies more than 0.05 eV below this path's."], "states": {"about": "All of these are r²SCAN+rVV10's, unless a key names another method. An atom's number is its place in the cell, and a bonded neighbour is any atom within about 1.3 times the sum of the covalent radii, which at a saddle can be a mere contact. Energies count from the surface before the step, with any arriving gas far away. Stiff vibrations are the harmonic ones above 1300 cm⁻¹, of the atoms around the reacting bonds alone. Bader's charges are left out where their basins were doubtful, and on a slab with covalent bonds between like atoms, where their signs can mislead. Löwdin's are on another scale, and are too positive by the electrons that their orbitals miss, as their mean shows. Atoms' moments are Hirshfeld's. A slab's gap and edges are those of the whole thin slab at its k-points, surface states and underside included, so they aren't the material's own. Those points omit Γ, so they can overstate even the slab's gap, and serve only to compare states. The dipole is the whole cell's, and is positive where its positive end is on top.", "in_order": [{"state": "the surface before the step", "is": "a minimum", "lengths_Å": {"Ge49–Si41": 2.39}, "stiff_vibrations_per_cm": [2065, 2158, 2161], "bonded_neighbours_Å": {"Si41": "Si37 2.35, Si50 2.35, Si34 2.38, Ge49 2.39", "Ge49": "H73 1.54, Si48 2.39, Si41 2.39, Si52 2.45"}, "loewdin_charges_e": {"Si41": 0.04, "Ge49": 0.03, "mean of all atoms": 0.04}, "gap_eV": {"r²SCAN+rVV10": 1.7, "HSE06-D3(BJ)": 2.12}, "band_edges_from_the_vacuum_eV": {"r²SCAN+rVV10": {"highest_filled": -5.23, "lowest_empty": -3.53}, "HSE06-D3(BJ)": {"highest_filled": -5.47, "lowest_empty": -3.34}}, "dipole_e_Å": 0.04}, {"state": "the arriving gas", "is": "an atom of H", "bonded_neighbours_Å": {"H81": "none"}, "loewdin_charges_e": {"H81": 0.0, "mean of all atoms": 0.0}, "moments_muB": {"molecule": 1.0, "H81": 1.0}}, {"state": "the path's start", "is": "no minimum, but the outer end of the line along which the etchant was led", "energy_eV": -0.07, "lengths_Å": {"Ge49–H81": 3.38, "Ge49–Si41": 2.39}}, {"state": "the path's end", "is": "a minimum", "energy_eV": -0.84, "lengths_Å": {"Ge49–H81": 1.55, "Ge49–Si41": 3.36}, "stiff_vibrations_per_cm": [2014, 2086, 2153, 2159], "bonded_neighbours_Å": {"Si41": "Si37 2.32, Si50 2.33, Si34 2.34", "Ge49": "H73 1.53, H81 1.55, Si52 2.42, Si48 2.43", "H81": "Ge49 1.55"}, "loewdin_charges_e": {"Si41": 0.0, "Ge49": 0.12, "H81": -0.04, "mean of all atoms": 0.04}, "moments_muB": {"cell": 1.0, "Si41": 0.5}, "gap_eV": {"r²SCAN+rVV10": 0.95, "HSE06-D3(BJ)": 1.25}, "dipole_e_Å": 0.02}]}, "structures": {"about": "Positions in Å of the reacting groups and the atoms that hold them, with the vacuum along +z. The minima and saddles are r²SCAN+rVV10's. The slab is periodic in its plane, so two bonded atoms may be printed a cell apart.", "the path's start": "Si34 2.72 8.16 12.48; Si37 5.44 5.44 12.24; Si41 4.17 6.74 13.72; Si48 1.42 3.99 13.72; Ge49 3.22 4.93 14.98; Si50 5.95 7.66 14.94; Si52 4.95 3.20 14.95; H73 2.83 5.32 16.41; H81 2.68 3.35 17.92", "the path's end": "Si34 2.70 8.20 12.44; Si37 5.41 5.41 12.23; Si41 4.20 6.84 13.60; Si48 1.46 3.98 13.80; Ge49 3.08 4.37 15.58; Si50 5.93 7.66 14.94; Si52 5.04 3.06 15.01; H73 3.33 5.78 16.09; H81 2.48 3.60 16.78"}, "run_times": ["r²SCAN+rVV10 relaxation, with the learned potential PET-MAD choosing the steps, 7 runs (80 to 81 atoms): 28 to 408 s each on 16 vCPUs (AMD EPYC, Intel Xeon).", "r²SCAN+rVV10 single point, with a search for lower electronic states, 11 runs (80 to 81 atoms): 62 to 414 s each on 16 vCPUs (AMD EPYC, Intel Xeon).", "search for the step's paths with the learned potential PET-MAD and D3(BJ), 2 runs (81 atoms): 314 to 1,493 s each on 16 vCPUs (AMD EPYC, Intel Xeon).", "starts for a second search with the learned potential PET-MAD and D3(BJ), 2 runs (81 atoms): 117 to 124 s each on 8 vCPUs (AMD EPYC).", "searches for saddles and their ends with a learned potential, and not DFT, 2 runs (81 atoms): 37 to 92 s each on one shared H100.", "search for the lowest product with the learned potential PET-MAD and D3(BJ) (81 atoms): 108 s on 16 vCPUs (AMD EPYC).", "r²SCAN+rVV10 relaxation of a molecule in the DFT code, with the learned potential PET-MAD choosing the steps (1 atoms): 36 s on 8 vCPUs (AMD EPYC).", "r²SCAN+rVV10 single point of a molecule in the DFT code, with a search for lower electronic states (1 atoms): 39 s on 8 vCPUs (AMD EPYC).", "rev-vdW-DF2 single point of a molecule in the DFT code, with a search for lower electronic states (1 atoms): 11 s on 8 vCPUs (AMD EPYC).", "RPBE single point of a molecule in the DFT code, with a search for lower electronic states (1 atoms): 8 s on 8 vCPUs (AMD EPYC).", "HSE06-D3(BJ) single point of a molecule in the DFT code, with a search for lower electronic states (1 atoms): 8 s on 8 vCPUs (AMD EPYC).", "rev-vdW-DF2 single point, with a search for lower electronic states, 5 runs (80 to 81 atoms): 31 to 112 s each on 16 vCPUs (AMD EPYC, Intel Xeon).", "RPBE single point, with a search for lower electronic states, 5 runs (80 to 81 atoms): 21 to 78 s each on 16 vCPUs (AMD EPYC, Intel Xeon).", "HSE06-D3(BJ) single point, with a search for lower electronic states, 3 runs (80 to 81 atoms): 13 to 18 s each on one H200.", "r²SCAN+rVV10 force constants by finite differences in the DFT code, 6 runs (80 to 81 atoms): 249 to 1,727 s each on 16 vCPUs (AMD EPYC, Intel Xeon).", "r²SCAN+rVV10 force constants by finite differences in the DFT code (1 atoms): 29 s on 8 vCPUs (AMD EPYC).", "r²SCAN+rVV10 search for saddles and their ends in the DFT code, with the learned potential PET-MAD choosing the steps (81 atoms): 1,066 s on 16 vCPUs (Intel Xeon).", "HSE06-D3(BJ) single point, with a search for lower electronic states, 2 runs (81 atoms): 333 to 421 s each on 16 vCPUs (AMD EPYC, Intel Xeon 6975P-C).", "single points of a molecule or a capped cluster in HSE06-D3(BJ), ωB97M-V, r²SCAN+rVV10, in a triple-zeta basis, in the DFT code, 5 runs (1 to 29 atoms): 4 to 156 s each on 8 vCPUs (AMD EPYC, Intel Xeon).", "CCSD(T) of a molecule or a capped cluster in a triple-zeta basis, with MP2 in a quadruple-zeta one, in the DFT code, 4 runs (25 to 29 atoms): 167 to 2,500 s each on 32 vCPUs (AMD EPYC 9755, Intel Xeon).", "CCSD(T) of a molecule or a capped cluster in a triple-zeta basis, with MP2 in a quadruple-zeta one, in the DFT code (1 atoms): 3 s on 8 vCPUs (AMD EPYC).", "search for open lines to the bond with the learned potential PET-MAD and D3(BJ) (81 atoms): 259 s on 16 vCPUs (Intel Xeon).", "r²SCAN+rVV10 search for a direct attack in the DFT code, with the learned potential PET-MAD choosing the steps, 5 runs (81 atoms): 208 to 1,073 s each on 16 vCPUs (AMD EPYC, Intel Xeon).", "first guesses at the step's saddles with the learned potential PET-MAD and D3(BJ) (81 atoms): 93 s on 16 vCPUs (AMD EPYC).", "relaxations with a learned potential, and not DFT (81 atoms): 16 s on one shared H100.", "checks of the proposed structures with the learned potential PET-MAD and D3(BJ) (81 atoms): 20 s on 8 vCPUs (Intel Xeon).", "search for an intact product with the learned potential PET-MAD and D3(BJ) (81 atoms): 498 s on 16 vCPUs (AMD EPYC)."]}